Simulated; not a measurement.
{"formula": "Na2Zn3F8", "space_group": "C2/m", "property": "electric field gradients and quadrupole couplings", "method": {"name": "r²SCAN", "program": "dft", "known_error": "In our tests on 74 crystals, 83 quadrupole couplings of various elements lay typically 10% from the measured ones, and within 25% four times in five, though small ones can be far off."}, "notes": ["The gradients are for atoms at rest. Vzz is the tensor's principal value of largest size. A coupling is the size of eQVzz/h, for the isotope's tabulated quadrupole moment Q (Stone, IAEA, INDC(NDS)-0833, 2021). A site's number counts its element's sites in the structure's order.", "The remaining notes are on the crystal's structure and ground state.", "The gap of a halide in r²SCAN is typically 25 to 35% too narrow, by our tests."], "structure": {"cell": {"a": 11.067, "b": 6.196, "c": 5.209, "beta": 110.38}, "sites": [["Na", "4i", 0.277, 0, 0.8441], ["Zn", "2a", 0, 0, 0], ["Zn", "4h", 0, 0.2622, 0.5], ["F", "4i", 0.1023, 0, 0.4154], ["F", "4i", 0.3926, 0, 0.5638], ["F", "8j", 0.1085, 0.2221, 0.8969]], "relaxed_in": "r²SCAN", "starting_structure": "a calculated one from the Alexandria database"}, "values": {"sites": {"Na": {"Vzz_1e21_V_per_m2": -0.41, "asymmetry": 0.04, "Vzz_axis": "along a", "isotope": "23Na", "quadrupole_coupling_size_MHz": 1.04, "highest_NQR_line_MHz": 0.519}, "Zn1": {"Vzz_1e21_V_per_m2": 2.77, "asymmetry": 0.74, "isotope": "67Zn", "quadrupole_coupling_size_MHz": 8.16, "highest_NQR_line_MHz": 2.26}, "Zn2": {"Vzz_1e21_V_per_m2": 2.06, "asymmetry": 0.17, "isotope": "67Zn", "quadrupole_coupling_size_MHz": 6.07, "highest_NQR_line_MHz": 1.81}, "F1": {"Vzz_1e21_V_per_m2": -2.98, "asymmetry": 0.16}, "F2": {"Vzz_1e21_V_per_m2": -6.35, "asymmetry": 0.5}, "F3": {"Vzz_1e21_V_per_m2": -5.42, "asymmetry": 0.53}}}, "ground_state": {"method": "r²SCAN", "program": "dft", "energy_above_hull_meV_per_atom": 20, "magnetic_order": "none"}, "run_times": {"this_property": ["r²SCAN single point with electric field gradients (13 atoms, 216 k-points): 27 s on 4 vCPUs (Intel Xeon)."]}}